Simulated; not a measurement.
{"formula": "SrMg2VF8", "space_group": "Cmmm", "property": "electronic permittivity and Born charges", "method": {"name": "HSE06 perturbation theory, with the ions held, on the structure from r²SCAN+U (U = 1 eV on V), in its magnetic order", "program": "dft", "known_error": "In our tests of HSE06 on 15 magnetic insulators, beside four in which it gave no value or didn't finish, the electronic permittivity was typically 6% from the measured one, and no crystal's mean error was much over 10%, except in two compounds of Eu, whose values were 20 and 51% too high."}, "notes": ["The indices and the reflectance, at normal incidence, hold well below the gap and above the vibrations, and the polarisability is by Clausius and Mossotti's relation. A single permittivity is a mean over directions, and the single index and the reflectance follow from the mean electronic permittivity. The principal indices are listed lowest first, and the birefringence is their spread.", "Tensors have x along a and y in the plane of a and b, and a Born tensor is that of the atom at its site's listed position, with a row for each direction of the field. An element's sites are numbered in the structure's order.", "The structure's stability wasn't tested in HSE06.", "The remaining notes are on the crystal's structure and ground state.", "In our tests on five chlorides and bromides, the gap in r²SCAN with a U was up to 1.5 eV too narrow. We have tested no fluoride, whose gap may be several eV too narrow.", "r²SCAN+U can choose the wrong magnetic order, or give one to a crystal that really has none."], "caution": "The crystal's structure or ground state is in some doubt; see the notes after the results.", "values": {"electronic_permittivity": 2.06, "refractive_index": 1.44, "principal_refractive_indices": [1.419, 1.425, 1.462], "birefringence": 0.042, "reflectance_below_the_gap": 0.032, "electronic_polarisability_Å3_per_formula_unit": 9.86, "electronic_permittivity_tensor": [[2.01, 0, 0], [0, 2.03, 0], [0, 0, 2.14]], "born_charges_e": [{"site": "Sr", "mean": 2.43, "tensor": [[2.16, 0, 0], [0, 2.36, 0], [0, 0, 2.79]]}, {"site": "Mg", "mean": 2.12, "tensor": [[2.18, 0, 0], [0, 2.03, 0], [0, 0, 2.14]]}, {"site": "V", "mean": 1.96, "tensor": [[2.07, 0, 0], [0, 2.02, 0], [0, 0, 1.81]]}, {"site": "F1", "mean": -1.12, "tensor": [[-0.83, 0, 0], [0, -1.39, 0], [0, 0, -1.13]]}, {"site": "F2", "mean": -1.05, "tensor": [[-0.74, 0, 0], [0, -1.48, 0], [0, 0, -0.93]]}, {"site": "F3", "mean": -1.07, "tensor": [[-1.36, 0, 0.09], [0, -0.67, 0], [0.16, 0, -1.19]]}]}, "structure": {"cell": {"a": 6.919, "b": 7.05, "c": 6.487}, "sites": [["Sr", "2a", 0, 0, 0], ["Mg", "4l", 0, 0.5, 0.2615], ["V", "2d", 0, 0, 0.5], ["F", "4i", 0, 0.3318, 0], ["F", "4j", 0, 0.3058, 0.5], ["F", "8o", 0.2186, 0, 0.28]], "relaxed_in": "r²SCAN+U (U = 1 eV on V)", "starting_structure": "a calculated one from the Alexandria database"}, "ground_state": {"method": "r²SCAN+U", "program": "dft", "energy_above_hull_meV_per_atom": 86, "magnetic_order": "ferromagnetic", "kind_of_order_is_decided_in_this_method": false}, "notes_on_the_results": {"notes": ["The remaining notes are on the crystal's structure and ground state.", "The magnetic order is undecided, since the lowest states are too close to rank with confidence.", "The gap depends on the order: in r²SCAN+U and on the same k-points, another state, with opposed spins and no net moment, has a gap that is 0.09 eV wider."]}, "run_times": {"this_property": ["HSE06 single point (12 atoms, 32 k-points, spin-polarised): 9 s on 16 vCPUs (AMD EPYC).", "HSE06 DFPT permittivity and Born charges with their ground state (12 atoms, 32 k-points, further k-points of its own for the field's response, spin-polarised): 21 min on 16 vCPUs (Intel Xeon).", "Together these used 5.5 vCPU-hours."]}}